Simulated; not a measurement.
{"formula": "TlS", "space_group": "I4/mcm", "property": "relaxed structure and ground state", "method": {"name": "vdW-DF-cx", "program": "VASP 6.6.1", "in_general": "The crystal is relaxed with density functional theory in VASP, a plane-wave PAW code, using vdW-DF-cx, a nonlocal van der Waals functional, with spin. DFT starts from a learned potential's guess (PET-MAD or PET-OMat) where that lies near the starting structure, and from the starting structure too where the guess goes far. A few collinear magnetic orders are tried wherever a moment survives, and the relaxation keeps the starting symmetry unless such an order lowers it. All this is at 0 K, for perfectly ordered crystals, without zero-point energy, spin–orbit coupling or a Hubbard U. VASP gives the energies, forces and stresses, and our own optimiser moves the atoms and the cell, with the stress corrected for the finite cutoff.", "caveats": ["Spin–orbit coupling, which is left out, may narrow or close this gap. In our tests on 202 insulators with thallium, pooled over methods from PBE and r²SCAN to hybrids and G₀W₀, it took 0.15 eV off the gap in the median, and up to 1.0."]}, "values": {"volume_Å3_per_atom": 25.38, "density_g_per_cm3": 7.74, "formation_energy_eV_per_atom": -0.241, "band_gap_eV": 0.18, "least_direct_gap_eV": 0.78, "magnetic_order": "none"}, "structure": {"cell": {"a": 7.7, "c": 6.847}, "sites": [["Tl", "4a", 0, 0, 0.25], ["Tl", "4b", 0, 0.5, 0.25], ["S", "8h", 0.1778, 0.6778, 0]], "relaxed_in": "vdW-DF-cx", "starting_structure": "a measured one from the Crystallography Open Database", "before_relaxation": {"space_group": "I4/mcm", "cell": {"a": 7.786, "c": 6.8}, "sites": [["Tl", "4a", 0, 0, 0.25], ["Tl", "4b", 0, 0.5, 0.25], ["S", "8h", 0.179, 0.679, 0]]}}, "measured": ["Measured at an unlisted temperature: a = 7.786 Å and c = 6.800 Å (Hahn and Klingler, Zeitschrift für anorganische und allgemeine Chemie 260, 110, 1949; COD 1538054). The relaxed volume is 1.5% smaller. In the measured cell, the relaxed fractional coordinates put every atom within 0.02 Å of its measured place."], "notes_on_the_results": {"notes": ["Relaxed TlS: space group I4/mcm, 8 atoms in the primitive cell, 25.38 Å³ per atom, 7.74 g/cm³", "Neighbours: Tl1 has 8 S at 3.31 Å and 2 Tl at 3.42 Å. Tl2 has 4 S at 2.58 Å [TlS₄ tetrahedron, angles 97 to 116°]. S has 6 Tl (2 at 2.58 and 4 at 3.31 Å, the nearest two 83° apart).", "Formation energy: −0.241 eV per atom, from hcp Tl (space group P6_3/mmc) and orthorhombic S₈ (space group Fddd).", "Magnetism: no moments survive from a start with parallel spins.", "Band gap (vdW-DF-cx): 0.18 eV, indirect, from the zone-boundary point k = (1, 0, 0) to a point near k = (0.5, 0.5, 0.26). The least direct gap is 0.78 eV, at a point near k = (0, 0, 0.86). Spin–orbit coupling, which is left out, may narrow or close this gap. In our tests on 202 insulators with thallium, pooled over methods from PBE and r²SCAN to hybrids and G₀W₀, it took 0.15 eV off the gap in the median, and up to 1.0. Here k is in the reciprocal axes of the conventional cell."]}, "run_times": {"this_calculation": ["VASP, vdW-DF-cx single point (8 atoms, 3×3×3 k-mesh, spin-polarised, light settings): 29 s on 16 vCPUs (AMD EPYC).", "The learned potential PET-OMat, finite-difference Hessian to precondition DFT's relaxation, 2 runs (8 atoms): 12 to 13 s each on 4 vCPUs (AMD EPYC).", "VASP, vdW-DF-cx relaxation, 2 runs (8 atoms): 75 s (3×3×3 k-mesh, 4 steps) and 2.3 min (5×5×5 k-mesh, 3 steps) on 16 vCPUs.", "VASP, vdW-DF-cx single point with band energies (8 atoms, 5×5×5 k-mesh, bands at 104 k-points): 1.7 min on 16 vCPUs (Intel Xeon).", "Together these used 93 vCPU-minutes."]}}